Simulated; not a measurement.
{"formula": "Pa5CN4", "space_group": "Immm", "property": "relaxed structure and formation energy", "method": {"name": "r²SCAN", "program": "dft", "known_error": "On compounds of Pa to Cm in our tests, with or without rVV10, it missed over 50 measured formation enthalpies by 0.07 to 0.08 eV per atom and 147 volumes by 2.2% on average. Its competing phases and elements may have used any of our builds. Put on one zero, their energies agreed within 0.13 meV per atom in nine of ten, but about one magnetic run in fifty ended in another state."}, "notes": ["A learned potential took the relaxation's first steps, and DFT finished it. No distortion of lower symmetry was looked for, except any that an order of spins or orbitals brings, so the crystal may be unstable against one.", "The values with spin–orbit coupling rest on a further run, with no atom moved. All the others leave it out. With Pa to Cm we haven't tested the coupling's effect on the formation energy against measurement, and it can differ much between functionals and between programs.", "The hull is built from a list of measured and predicted phases of these elements, in the same method. Most of those were relaxed by a learned potential and then loosely by DFT, which in a few left the potential's cell as it was.", "In our tests the cohesive energies of Th to Cm missed by up to 1 eV per atom.", "The states at the Fermi level are averaged over about 0.1 eV.", "A label such as Pa1 counts that element's sites, in the structure's order.", "Our list of phases has no other structure of this formula, so none was compared.", "Few compounds of Pa have been made, so a missing competing phase is likelier than usual.", "Protactinium has no stable isotope, so this crystal is radioactive.", "DFT can miss strong correlation in the 5f bands of protactinium, so the real states at the Fermi level may be quite different."], "structure": {"cell": {"a": 3.52, "b": 4.969, "c": 17.577}, "sites": [["Pa", "2a", 0, 0, 0], ["Pa", "4i", 0, 0, 0.1999], ["Pa", "4i", 0, 0, 0.399], ["C", "2d", 0.5, 0, 0.5], ["N", "4j", 0.5, 0, 0.1006], ["N", "4j", 0.5, 0, 0.2977]], "relaxed_in": "r²SCAN", "before_relaxation": {"source": "a calculated one from the Alexandria database", "space_group": "Immm", "cell": {"a": 3.528, "b": 4.977, "c": 17.603}, "sites": [["Pa", "2a", 0, 0, 0], ["Pa", "4i", 0, 0, 0.1998], ["Pa", "4i", 0, 0, 0.3992], ["C", "2d", 0.5, 0, 0.5], ["N", "4j", 0.5, 0, 0.1006], ["N", "4j", 0.5, 0, 0.2978]]}}, "values": {"formation_energy_eV_per_atom": -1.56, "energy_above_hull_meV_per_atom": 3, "cohesive_energy_eV_per_atom": 7.42, "band_gap_eV": 0.0, "states_at_fermi_level_per_eV_per_atom": 0.57, "unenhanced_sommerfeld_coefficient_mJ_per_K2_per_mol_of_atoms": 1.35, "density_g_per_cm3": 13.21, "volume_Å3_per_atom": 15.37, "magnetic_order": "none", "formation_energy_with_spin_orbit_eV_per_atom": -1.585, "band_gap_with_spin_orbit_eV": 0.0, "states_at_fermi_level_with_spin_orbit_per_eV_per_atom": 0.57, "dimensions_of_bonding": 3, "is_polar": false, "nearest_neighbours_Å": {"Pa–N": 2.46, "Pa–C": 2.48}, "neighbours": {"Pa1": "2 C at 2.48 Å, 4 N at 2.49 Å and 12 Pa (2 at 3.51 and 10 at 3.52 Å) [PaC₂N₄ octahedron]", "Pa2": "6 N (2 at 2.46 and 4 at 2.48 Å) and 12 Pa (1 at 3.50, 5 at 3.51 and 6 at 3.52 Å) [PaN₆ octahedron]", "Pa3": "4 N (2 at 2.48 and 2 at 2.50 Å), 2 C at 2.50 Å and 12 Pa at 3.50 to 3.55 Å [PaN₄C₂ octahedron]", "C": "6 Pa (2 at 2.48 and 4 at 2.50 Å)", "N1": "6 Pa (4 at 2.48 and 2 at 2.49 Å)", "N2": "6 Pa (2 at 2.46, 2 at 2.48 and 2 at 2.50 Å)"}, "lowest_mixture_of_other_formulas": [{"formula": "Pa6CN5", "space_group": "C2/m", "share_of_atoms": 0.8, "formation_energy_eV_per_atom": -1.602, "structure_is_from": "Alexandria"}, {"formula": "Pa3CN2", "space_group": "Immm", "share_of_atoms": 0.2, "formation_energy_eV_per_atom": -1.409, "structure_is_from": "Alexandria"}], "energy_above_that_mixture_meV_per_atom": 3}, "notes_on_the_results": {"notes": ["Through their 2 C and 4 N, Pa1 and Pa3 each share edges with 12 Pa, and corners with 6 Pa (Pa–C/N–Pa 179 to 180°). Through its 6 N, Pa2 shares edges with 12 Pa, and corners with 6 Pa (Pa–N–Pa 178 to 180°).", "The formation energy is relative to tetragonal Pa, graphite and N₂ molecules.", "The relaxed crystal is itself among the listed phases, one from Alexandria.", "No lower state came from starting with parallel or opposed spins."]}, "run_times": {"relaxation_and_ground_state": ["The learned potential PET-MAD, first guess at the structure, which DFT may not use (10 atoms): 9 s on 4 vCPUs (Intel Xeon).", "r²SCAN single point, 12 runs (10 atoms): from 12 s (240 k-points, light settings) to 42 s (240 k-points, spin-polarised, light settings) on 4 vCPUs (Intel Xeon), summing to 5.2 min.", "r²SCAN single point (20 atoms, 100 k-points, spin-polarised, light settings): 10 s on 16 vCPUs (AMD EPYC).", "r²SCAN relaxation, 2 runs (10 atoms, 4 steps): 6 s (288 k-points) and 15 s (560 k-points) on 16 vCPUs.", "r²SCAN single point with band energies (10 atoms, 336 k-points, bands at 286 k-points): 9 s on 16 vCPUs (AMD EPYC).", "r²SCAN single point with density of states (10 atoms, 120 k-points, 960-point k-mesh for the density of states): 5 s on 16 vCPUs (AMD EPYC).", "r²SCAN+SOC single point with density of states (10 atoms, 120 k-points, 960-point k-mesh for the density of states): 44 s on 16 vCPUs (Intel Xeon).", "Together these used 45 vCPU-minutes."]}}